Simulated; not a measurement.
{"formula": "HgZn3Se4", "space_group": "Pmn2_1", "property": "electronic permittivity and Born charges", "method": {"name": "HSE06 perturbation theory, with the ions held, on the structure from r²SCAN+rVV10", "program": "dft", "known_error": "In our tests of HSE06 on 19 crystals without moments, the electronic permittivity was typically 2% from the measured one, and at worst 35% too low."}, "notes": ["Those differ slightly, which adds to the error of any difference between the runs, and can by itself fail a check.", "The indices and the reflectance, at normal incidence, hold well below the gap and above the vibrations, and the polarisability is by Clausius and Mossotti's relation. A single permittivity is a mean over directions, and the single index and the reflectance follow from the mean electronic permittivity. The principal indices are listed lowest first, and the birefringence is their spread.", "Tensors have x along a and y in the plane of a and b, and a Born tensor is that of the atom at its site's listed position, with a row for each direction of the field. An element's sites are numbered in the structure's order.", "The structure's stability wasn't tested in HSE06.", "The values leave out spin–orbit coupling.", "The remaining notes are on the crystal's structure and ground state.", "Without spin–orbit coupling, a narrow gap in r²SCAN+rVV10 of a compound of Sb, Te, Hg or Tl can be too wide as well as too narrow."], "caution": "Some of these results are doubtful; see the notes after them.", "structure": {"cell": {"a": 8.127, "b": 7.031, "c": 6.69}, "sites": [["Hg", "2a", 0, 0.1651, 0], ["Zn", "2a", 0, 0.8261, 0.4948], ["Zn", "4b", 0.2495, 0.3357, 0.4927], ["Se", "2a", 0, 0.161, 0.3953], ["Se", "2a", 0, 0.8109, 0.86], ["Se", "4b", 0.2364, 0.6579, 0.3583]], "relaxed_in": "r²SCAN+rVV10", "starting_structure": "a calculated one from the Alexandria database"}, "values": {"electronic_permittivity": 6.63, "refractive_index": 2.58, "principal_refractive_indices": [2.558, 2.571, 2.597], "birefringence": 0.039, "reflectance_below_the_gap": 0.194, "electronic_polarisability_Å3_per_formula_unit": 29.8, "electronic_permittivity_tensor": [[6.61, 0, 0], [0, 6.54, 0], [0, 0, 6.75]], "born_charges_e": [{"site": "Hg", "mean": 2.52, "tensor": [[2.49, 0, 0], [0, 2.44, 0.02], [0, 0.01, 2.62]]}, {"site": "Zn1", "mean": 2.05, "tensor": [[2.0, 0, 0], [0, 2.01, 0.18], [0, -0.16, 2.13]]}, {"site": "Zn2", "mean": 2.06, "tensor": [[2.02, 0.13, -0.18], [-0.15, 2.03, -0.08], [0.17, 0.08, 2.14]]}, {"site": "Se1", "mean": -2.13, "tensor": [[-2.09, 0, 0], [0, -2.15, -0.01], [0, 0.01, -2.17]]}, {"site": "Se2", "mean": -2.16, "tensor": [[-2.1, 0, 0], [0, -2.09, -0.04], [0, 0.01, -2.29]]}, {"site": "Se3", "mean": -2.2, "tensor": [[-2.18, -0.06, -0.01], [0.05, -2.13, -0.02], [0.02, 0.01, -2.28]]}]}, "ground_state": {"method": "r²SCAN+rVV10", "program": "dft", "energy_above_hull_meV_per_atom": 15, "magnetic_order": "none"}, "notes_on_the_results": {"notes": ["The field's k-mesh was a little too coarse. So HSE06's response is corrected by two thirds of the change that r²SCAN shows from that mesh to a converged one, since HSE06's electronic permittivity changed by about that share in our tests. Uncorrected, the mean electronic permittivity is 6.48.", "Where the gap without exact exchange is narrow or closed, as it is here, HSE06's electronic permittivity can be far off."]}, "run_times": {"this_property": ["HSE06 single point (16 atoms, 24 k-points): 42 s on 16 vCPUs (AMD EPYC).", "HSE06 DFPT permittivity and Born charges with their ground state (16 atoms, 24 k-points): 24 min on 32 vCPUs (AMD EPYC).", "r²SCAN DFPT permittivity and Born charges with their ground state (16 atoms, 24 k-points): 2.6 min on 16 vCPUs (AMD EPYC).", "r²SCAN DFPT permittivity and Born charges with their ground state (16 atoms, 72 k-points, 294-point k-mesh for the density and further k-points of its own for the field's response): 3.8 min on 16 vCPUs (AMD EPYC).", "Together these used 15 vCPU-hours."]}}